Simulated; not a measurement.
{"formula": "MnCu4Sn", "space_group": "F-43m", "property": "orbital make-up of the electronic states", "method": {"name": "r²SCAN, with Löwdin's projections of the states", "program": "our DFT code", "known_error": "In our tests on 61 crystals, our DFT code and VASP agreed within 0.05 eV on a centre and 1 point on a share nine times in ten, but another choice of orbitals often changes a share by 10 to 60% of itself, and typically moves a centre by 0.1 eV, or by 0.3 for an early metal's d and 0.7 for a metal's p."}, "notes": ["Our DFT code projects the states on free atoms' orbitals, made orthogonal by Löwdin's method, and our own script averages over energy, so counts and shares are approximate.", "A shell's centre is the mean energy of the middle 80% of its filled states, over all its element's atoms, and its marks are the means around their 10% and 90% points. Its count includes its share of the bonds, so a formally empty shell has one too.", "Energies are from the Fermi level, and states are counted down to −12 eV, or −17 for Sn 5s and Sn 5p. A shell may have gaps between its marks, so its centre is a mean and needn't be a level. Weight in a distant band can pull a mark far out, and the centre too.", "Densities of states are of both spins, and are converged to about 5%, except beside narrow peaks and in dips. Those at the Fermi level are averaged over about 0.1 eV, so beside a steep edge they take in its tail.", "The rest of the states lies in shells that aren't named, such as most elements' outer s, or in no orbital, as between the atoms. Most metals' empty p shells aren't projected on, so their neighbours' counts and shares take in part of that weight.", "These states are calculated without spin–orbit coupling, which would split Sn 5p.", "The remaining notes are on the crystal's structure and ground state.", "r²SCAN can give a metal moments that are too large, or that the real one lacks, and can choose the wrong order."], "caution": "The crystal's structure or ground state is in some doubt; see the notes after the results.", "structure": {"cell": {"a": 6.924}, "sites": [["Mn", "4a", 0, 0, 0], ["Cu", "16e", 0.6256, 0.6256, 0.6256], ["Sn", "4c", 0.25, 0.25, 0.25]], "relaxed_in": "r²SCAN", "starting_structure": "a calculated one from the Materials Project"}, "values": {"filled_shells": {"Mn 3d": {"electrons_per_atom": 5.5, "centre_eV": -3.6, "lower_mark_eV": -5.0, "upper_mark_eV": -1.8}, "Cu 3d": {"electrons_per_atom": 9.8, "centre_eV": -3.22, "lower_mark_eV": -4.6, "upper_mark_eV": -2.0}, "Sn 5s": {"electrons_per_atom": 1.5, "centre_eV": -7.98, "lower_mark_eV": -10.1, "upper_mark_eV": -1.8}, "Sn 5p": {"electrons_per_atom": 3.5, "centre_eV": -3.82, "lower_mark_eV": -6.9, "upper_mark_eV": -0.6}}, "states_at_the_fermi_level_per_eV_per_atom": 0.15, "mean_states_per_eV_per_atom_in_ranges_from_the_fermi_level": {"−1.5 to 0 eV": 0.43, "−0.3 to 0 eV": 0.18, "0 to 0.3 eV": 0.14, "0 to 1.5 eV": 0.47}, "shares_at_the_fermi_level_percent": {"Sn 5p": 26, "Cu 3d": 21, "Mn 3d": 14, "Sn 5s": 1, "the rest": 37}, "states_at_the_fermi_level_per_eV_per_atom_of_its_element": {"Mn 3d": 0.12, "Cu 3d": 0.046, "Sn 5s": 0.012, "Sn 5p": 0.23}}, "ground_state": {"method": "r²SCAN", "program": "our DFT code", "energy_above_hull_meV_per_atom": 5, "magnetic_order": "antiferromagnetic"}, "notes_on_the_results": {"notes": ["Within 1.5 eV of the Fermi level the density of states, per eV and atom and averaged over about 0.1 eV, is highest (0.99) at +1.35 eV. Within 1.5 eV of the Fermi level it is lowest (0.11) at +0.35 eV.", "The remaining notes are on the crystal's structure and ground state.", "In its magnetic order, a distortion strains the crystal by up to 0.3%, which is averaged out in the structure that is given."]}, "run_times": {"this_property": ["Our DFT code, r²SCAN single point with density of states (12 atoms, 9×9×9 k-mesh, 16×16×16 k-mesh for the density of states, spin-polarised): 2.2 min on 16 vCPUs (AMD EPYC)."]}}